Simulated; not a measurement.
{"step": "cyclo[CH(CH3)CH2CH2CH2CH2CH2]* → cyclo[C(CH3)CH2CH2CH2CH2CH2]* + H*", "face": "Mo(110)", "about": "Part of a network of reactions for the thermal atomic layer deposition of Mo on itself. The slab was cut from the crystal at rev-vdW-DF2's lattice (a = 3.149 Å), and is 6.7 Å thick, with its lowest 50% of atoms held. In rev-vdW-DF2's tests of this slab with Cl, CO and an adatom, a finer k-mesh than the energies' moved an energy of adsorption by up to 0.03 eV (1.5%), a wider cell (where the site was the same) by 0.02 eV (0.8%), and more held layers by 0.02 eV (0.9%), where the percentages are of those energies' mean size. ", "method": "Plane-wave PAW DFT in our DFT code. rev-vdW-DF2 made the structures and vibrations, from starts that learned potentials proposed, and r²SCAN+rVV10, optB88-vdW and RPBE are single points on those structures. optB88-vdW is close kin to rev-vdW-DF2, so their agreement shows little, and RPBE has no dispersion, so it binds large fragments too weakly. A star marks what is adsorbed. Each fragment is alone in its cell on a clean face, where a film that grows is crowded and rough. Energies are electronic, with no zero-point energy unless they say so. The slab is Mo64, with its lowest 32 atoms held, in a cell of 1.12 nm² by 25 Å, with a dipole correction. Its k-mesh is 2×2 shifted for structures and 3×3 for energies, which are extrapolated from a Gaussian smearing of 0.2 eV. Each energy had a search for lower electronic states. rev-vdW-DF2's also tested for a magnet, and the other methods have spin only where it found one. Wavenumbers are with the slab held still, so by the reduced mass the stretch of a bond to one of its atoms is too low, by up to about half where that atom is much the lighter. Reactants and products are each at their lowest found, and apart, from runs that aren't among those timed here. Free molecules and solids were relaxed in rev-vdW-DF2 too, in cells and meshes of their own, and each method has one cutoff for them and the slab. Atoms count as bonded within 1.22 times the sum of their covalent radii plus 0.1 Å, and hollows of different stacking aren't told apart.", "search": "The learned potential PET-MAD began 18 scans and 40 guesses with the bonds half made, and refined the lowest, which it also tried at 24 other places. Another learned potential climbed from 32 copies of the lowest tops. DFT tried 3 of the lowest paths, and a lower one may exist. Moves between sites and conformers are taken to be faster than the step. One calculator jumped between all these structures, which is the likely cause of any warning on its trajectory's energy.", "known_errors": ["Against 15 barriers of small molecules on Ru, Rh, Ir and NiAl, derived from measurements (three are those of functionals that match molecular beams, one of them RPBE), the mean absolute error was 0.41 eV (46% of the mean size) in rev-vdW-DF2, 0.50 (55%) in r²SCAN+rVV10, 0.35 (39%) in optB88-vdW and 0.16 (18%) in RPBE. On average rev-vdW-DF2 put the 7 from the gas 0.56 eV (77%) too low, the 5 splittings on the surface 0.29 eV (31%) too low and the 3 recombinations 0.28 eV (22%) too high. In rev-vdW-DF2, 29 differences between them of over 0.2 eV (0.87 on average) were 58% off, and 86% had the right sign. So rev-vdW-DF2 missed our pass mark (0.2 eV and 25%, with differences under 50% off and 85% right in sign). RPBE met it. Trends between faces are barely tested. No measured case had a halogen, a precursor or a large ligand, or was on Mo or a silicide.", "A random 162 steps were searched again on PET-MAD alone, about three times as hard and from another seed. In rev-vdW-DF2 its top was over 0.1 eV lower (about 14% of a typical barrier) in 24, and that much higher in 11. Only 10 of the lower ones were converged saddles that lead to the products, and those were at most 0.5 eV lower.", "As a test of the program alone, VASP made r²SCAN+rVV10 single points on the same structures for 1099 steps of smaller fragments without spin. Its barriers differed from our DFT code's by a mean 0.004 eV (0.6% of their mean size), and by at most 0.03."], "outcome": "The top is a saddle that was converged on DFT's forces, with a negative curvature along its mode. DFT relaxations from its two sides gave the structures before and after it. Those could stop at 0.05 eV/Å, so either may be a shelf and no true minimum.", "top_above_the_reactants_eV": {"rev-vdW-DF2": 0.92, "r²SCAN+rVV10": 0.94, "optB88-vdW": 1.02, "RPBE": 1.32, "range": "0.40 eV, 38% of their mean size (0.10 eV without RPBE)"}, "top_above_the_free_molecule_eV": {"rev-vdW-DF2": 0.17, "r²SCAN+rVV10": 0.06, "optB88-vdW": 0.17, "RPBE": 1.69, "range": "1.63 eV, 312% of their mean size (0.11 eV without RPBE)", "signs": "agree"}, "reaction_energy_eV": {"rev-vdW-DF2": -0.05, "r²SCAN+rVV10": -0.17, "optB88-vdW": 0.12, "RPBE": 0.36, "range": "0.53 eV, 303% of their mean size (0.29 eV without RPBE)", "signs": "differ"}, "rates": {"about": "By transition-state theory, at kT/h over the highest in free energy of the top and the two sides, with no tunnelling, diffusion or count of equivalent paths. Where two fragments meet, a constant is per site, and is to be multiplied by both coverages. The adsorbate's atoms vibrate harmonically on a rigid slab, with imaginary modes and those under 50 cm⁻¹ raised to that, which understates the entropy of what is loosely bound.", "°C": [200, 300, 400], "forward": {"rev-vdW-DF2_zero_point_change_to_the_top_eV": -0.18, "rev-vdW-DF2_prefactor_over_the_top_at_300_°C_per_s": "1.4e+12", "log10_rate_constant_per_s": {"rev-vdW-DF2": [4.2, 5.7, 6.7], "r²SCAN+rVV10": [4.1, 5.5, 6.6], "optB88-vdW": [3.2, 4.8, 5.9], "RPBE": [0.0, 2.2, 3.7], "range": [4.2, 3.5, 3.0], "range_without_RPBE": [1.0, 0.9, 0.8]}}, "backward": {"rev-vdW-DF2_zero_point_change_to_the_top_eV": -0.02, "rev-vdW-DF2_prefactor_over_the_top_at_300_°C_per_s": "1.3e+13", "log10_rate_constant_per_s": {"rev-vdW-DF2": [2.8, 4.7, 6.0], "r²SCAN+rVV10": [1.4, 3.5, 5.0], "optB88-vdW": [3.6, 5.4, 6.6], "RPBE": [3.1, 4.9, 6.2], "range": [2.2, 1.9, 1.6], "range_without_RPBE": [2.2, 1.9, 1.6]}}, "from_the_gas": {"about": "Of an ideal gas that is trapped at every collision, and then either leaves or takes this step, on 15 sites a nm².", "collisions_per_site_and_s_at_10_Pa": [8100.0, 7400.0, 6800.0], "log10_chance_per_collision": {"rev-vdW-DF2": [-4.1, -4.0, -3.9], "r²SCAN+rVV10": [-2.9, -3.0, -3.1], "optB88-vdW": [-4.1, -4.0, -3.9], "RPBE": [-20.3, -17.4, -15.3], "range": [17.4, 14.4, 12.2], "range_without_RPBE": [1.2, 1.0, 0.8]}}}, "in_rev-vdW-DF2": {"apart": {"cyclo[CH(CH3)CH2CH2CH2CH2CH2]*": "no bond to the slab", "cyclo[C(CH3)CH2CH2CH2CH2CH2]*": "C to 1 Mo (×4); H to 1 Mo (×3)", "H*": "H to 3 Mo"}, "along_the_path": {"before": {"eV_against_the_top_on_the_structures_mesh": -0.9, "parting_C5–H6_Å": 1.14, "bonded": "no bond to the slab"}, "top": {"eV_against_the_top_on_the_structures_mesh": 0.0, "parting_C5–H6_Å": 1.6, "bonded": "C to 1 Mo; H to 2 Mo"}, "after": {"eV_against_the_top_on_the_structures_mesh": -0.65, "parting_C5–H6_Å": 2.69, "bonded": "C to 1 Mo; H to 3 Mo"}}, "at_the_top": {"bonds_to_the_slab_Å": {"C5–Mo(s)": [2.57], "H6–Mo(s)": [1.8, 2.1]}, "own_bonds_Å": {"C1–C5": 1.52, "C5–C7": 1.54, "C7–C10": 1.52, "C10–C13": 1.53, "C13–C16": 1.53, "C5–C19": 1.53, "C16–C19": 1.52}, "bader_charge_e": -0.44, "bader_charges_e": {"C1": -0.02, "C5": -0.14, "C7": 0.03, "C10": 0.04, "C13": 0.05, "C16": 0.05, "C19": 0.04}, "work_function_eV": {"clean": 4.84, "with_it": 3.98}, "d_band_centre_of_the_bonded_atoms_when_clean_eV": -0.21, "largest_move_of_a_slab_atom_Å": 0.12, "wavenumbers_cm-1": "893i 48 51 73 112 140 172 211 285 321 325 350 411 429 444 502 544 727 738 808 839 850 875 932 950 967 1018 1044 1065 1079 1086 1096 1176 1184 1225 1238 1270 1288 1298 1305 1325 1331 1356 1379 1379 1393 1415 1431 1446 1729 2664 2687 2719 2812 2855 2863 2867 2907 2913 2937 2963 2966 2971", "structure_Å": "C1 0.00 0.00 2.79; H2 0.73 -0.66 2.24; H3 0.13 1.05 2.49; H4 0.34 -0.08 3.85; C5 -1.43 -0.48 2.65; H6 -1.55 -1.48 1.40; C7 -1.62 -1.78 3.45; H8 -0.93 -2.57 3.08; H9 -1.32 -1.57 4.50; C10 -3.06 -2.29 3.46; H11 -3.14 -3.23 4.02; H12 -3.36 -2.56 2.41; C13 -4.03 -1.24 4.00; H14 -5.07 -1.59 3.92; H15 -3.82 -1.08 5.07; C16 -3.87 0.09 3.26; H17 -4.28 -0.04 2.22; H18 -4.50 0.87 3.71; C19 -2.42 0.56 3.18; H20 -2.09 0.80 4.22; H21 -2.35 1.51 2.62; Mo(s) -1.74 -0.23 0.11; Mo(s) -0.78 -2.81 -0.03"}}, "notes": ["In RPBE the reactant lies above the free molecule at this structure, so that method's rates here mean little.", "No barrier was sought between the gas and its adsorbed state."], "run_times": ["a search for a fragment's poses with the learned potential PET-MAD (85 atoms): 773 s on 16 vCPUs (AMD EPYC).", "a search for a step's saddles with the learned potential PET-MAD (85 atoms): 514 s on 16 vCPUs (AMD EPYC).", "rev-vdW-DF2 search for a saddle and its ends in our DFT code, with the learned potential PET-MAD choosing the steps (85 atoms): 979 s on 16 vCPUs (AMD EPYC).", "rev-vdW-DF2 relaxation of a slab in our DFT code (64 atoms): 29 s on 16 vCPUs (AMD EPYC).", "rev-vdW-DF2 single point on a slab in our DFT code, with a search for lower electronic states, 3 runs (64 to 85 atoms): 20 to 493 s each on 16 vCPUs (AMD EPYC).", "r²SCAN+rVV10 single point on a slab in our DFT code, with a search for lower electronic states, 2 runs (64 to 85 atoms): 166 to 212 s each on 16 vCPUs (AMD EPYC).", "optB88-vdW single point on a slab in our DFT code, with a search for lower electronic states, 2 runs (64 to 85 atoms): 41 to 101 s each on 16 vCPUs (AMD EPYC).", "RPBE single point on a slab in our DFT code, with a search for lower electronic states, 2 runs (64 to 85 atoms): 45 to 71 s each on 16 vCPUs (AMD EPYC).", "searches for saddles and their ends with a learned potential, and not DFT (85 atoms): 24 s on one shared H100.", "rev-vdW-DF2 force constants of an adsorbate by finite differences in our DFT code, 4 runs (85 atoms): 578 to 868 s each on 16 vCPUs (AMD EPYC)."]}